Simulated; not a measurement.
{"formula": "MnFeGe", "space_group": "P6_3/mmc", "property": "optical response and colour of a metal", "method": {"name": "r²SCAN", "program": "dft", "known_error": "In our tests on 21 metals, its reflectance near 633 nm missed the measured one by 4 percentage points in the median, but by 19 to 28 in copper, TiN and AuAl₂, and in an earlier test by 38 in VN."}, "notes": ["The spectrum is that of independent particles, without local fields or spin–orbit coupling. The free electrons' damping isn't calculated, but taken as 0.1 eV. The transitions between bands are smeared by 0.1 eV, and their lifetimes, which would smooth peaks and dips, are left out.", "A reflectance is a flat surface's at normal incidence, and the colour is that of its mirror reflection in daylight. They and ε are means over polarisations. The film is free-standing and has that mean ε, and the sunlight is AM1.5G. The sphere is far smaller than the wavelength, and a value for a range is a mean over photon energy.", "These are the figures of the magnetic order that is given, and can change much with that order. The plasma energy and colour can be far off if the moments are false.", "The lowest plasmon is taken as the first energy at which ε₁ rises through zero with an ε₂ under 2, or under 5 if that zero is sharp. The strongest peak of energy loss can lie far higher. Over 8 eV ε₁ often grazes zero, so the plasmon can be many eV wide, and another zero could have counted. Its energy hasn't been tested against measurement.", "The remaining notes are on the crystal's structure and ground state.", "A crystal with this formula and space group has been made, but this one began from another, predicted structure, and needn't have the same arrangement of atoms.", "r²SCAN puts the magnetic metals Cr, Fe and Co too low in energy beside many of their compounds, so one that has been made can seem unstable, most of all where that element is among its competing phases.", "r²SCAN can give a metal moments that are too large, or that the real one lacks, and can choose the wrong order.", "r²SCAN's large moments on Mn made several metals' volumes over 5% too large in our tests."], "caution": "The crystal's structure or ground state is in some doubt; see the notes after the results.", "structure": {"cell": {"a": 4.238, "c": 5.076}, "sites": [["Mn", "2c", "1/3", "2/3", 0.25], ["Fe", "2a", 0, 0, 0], ["Ge", "2d", "1/3", "2/3", 0.75]], "relaxed_in": "r²SCAN", "starting_structure": "a calculated one from the Open Quantum Materials Database"}, "values": {"unscreened_plasma_energy_of_free_electrons_eV": 5.17, "least_unscreened_plasma_energy_over_polarisations_eV": 4.9, "polarisation_of_plasmon_and_onset": "none, as they are those of the mean ε", "lowest_plasmon_eV": 19.27, "interband_onset_eV": null, "reflectance_percent": {"450 nm": 48, "550 nm": 52, "633 nm": 52, "650 nm": 53}, "permittivity_at_633_nm": {"ε1": -0.45, "ε2": 18}, "interband_ε2": {"0.5 eV": 37, "0.75 eV": 27, "1 eV": 24, "1.25 eV": 26, "1.5 eV": 21, "2 eV": 18, "3 eV": 12, "5 eV": 9.6}, "plasmonic_quality_−ε1/ε2_at_633_nm": 0.02, "colour_CIELAB": {"L*": 77, "a*": 0, "b*": 4, "C*": 4}, "sunlight_absorbed_by_an_opaque_piece_percent": 43, "daylight_through_a_10_nm_film_percent": 27, "width_of_hyperbolic_range_eV": 0.0, "absorption_of_a_small_sphere_in_water_um2_per_um3": {"400 to 700 nm": 17, "700 to 1350 nm": 6.1}, "mean_interband_ε2_from_800_to_2500_nm": 26}, "ground_state": {"method": "r²SCAN", "program": "dft", "energy_above_hull_meV_per_atom": 84, "magnetic_order": "ferromagnetic"}, "notes_on_the_results": {"notes": ["The free electrons' plasma energy is 5.17 eV (5.3 across c and 4.9 along c). The mean ε₁ first rises through zero at 2.51 eV, but with an ε₂ of 14 that is too damped to count as a plasmon. The lowest zero that is sharp, or has little loss, is the plasmon at 19.27 eV.", "Up to 8 eV, the mean ε₂ of the transitions between bands has a local peak of 9.4 at 7.2 eV. It is already over 1 at 0.3 eV, the lowest energy that is looked at, so no onset is given. A clear window, in which it stays under 1 just above the plasmon, is looked for only where the plasmon lies under 5 eV.", "At 633 nm, by axis, ε is −1.4 + 19i across c and 1.4 + 16i along c. Depending on the polarisation, it reflects 54% across c and 49% along c, a contrast of 5 points.", "The absorption of a small sphere of it in water has no strong, clear peak between 0.5 and 5 eV, but rises to 45 μm² per μm³ by 5 eV. The sphere's plasmon needs ε₁ near −3.5 and a small ε₂.", "From 1.86 eV to 2.97 eV, ε₁ is negative for one polarisation and positive for another, and that is the widest of several such stretches. But to count as hyperbolic it has to be larger in size than ε₂ in both, and no such range is 0.05 eV wide. Within that stretch it comes nearest at 2.36 eV, where ε is −2.8 + 15i across c and 3.4 + 15i along c.", "The remaining notes are on the crystal's structure and ground state.", "The crystal lies 84 meV per atom above another structure of this formula, one built by analogy with a form of MnNiGe, in space group Pnma."]}, "run_times": {"this_property": ["r²SCAN single point with independent-particle optics (6 atoms, 1,440 k-points, 98 bands, k·p interpolation between the k-points, spin-polarised): 2.4 min on 4 vCPUs (Intel Xeon)."]}}